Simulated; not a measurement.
{"formula": "Tc2Cl8F", "space_group": "C2/m", "property": "Bader charges", "method": {"name": "r²SCAN+rVV10, with Bader's analysis of the density", "program": "our DFT code", "known_error": "In our tests on over 100 crystals, our DFT code's and VASP's mean charges of an element differed by 0.01 e in the median, and by about 0.3 e at most, in perchlorates, where our DFT code's match a calculation with all the electrons."}, "notes": ["Sites are numbered by element in the order of the structure's list, and are given only where an element's atoms differ by 0.05 e or more.", "A Bader charge is not an oxidation state: in a salt it's usually smaller, and in an alloy it also counts how the atoms share the space.", "Our own script averages the atoms' charges, and gives any maximum of the density on a bond between two like atoms of a non-metal or metalloid to those atoms.", "Electrons between the atoms, as in an electride, count as an atom's unless the density has a maximum there.", "The remaining notes are on the crystal's structure and ground state.", "Without a U, r²SCAN+rVV10 can turn an insulating oxide or halide with moments into a metal.", "r²SCAN+rVV10 can give a metal moments that are too large, or that the real one lacks, and can choose the wrong order."], "values": {"mean_charges_e": {"Tc": 1.83, "Cl": -0.37, "F": -0.67}, "charges_of_unlike_sites_e": {"Cl1": -0.42, "Cl2": -0.33, "Cl3": -0.38}, "mean_basin_volumes_Å3": {"Tc": 11.9, "Cl": 29.2, "F": 13.2}}, "structure": {"cell": {"a": 10.801, "b": 7.815, "c": 6.785, "beta": 101.31}, "sites": [["Tc", "4i", 0.0813, 0, 0.2941], ["Cl", "4i", 0.144, 0, 0.6438], ["Cl", "4i", 0.2764, 0, 0.2344], ["Cl", "8j", 0.0618, 0.2896, 0.2858], ["F", "2a", 0, 0, 0]], "relaxed_in": "r²SCAN+rVV10", "starting_structure": "a calculated one from the Alexandria database"}, "ground_state": {"method": "r²SCAN+rVV10", "program": "our DFT code", "energy_above_hull_meV_per_atom": 51, "magnetic_order": "antiferromagnetic"}, "notes_on_the_results": {"notes": ["The basins leave out 4% of the cell, where the density is under 0.001 electrons per bohr³.", "The remaining notes are on the crystal's structure and ground state.", "The ground state's Fermi level lies about 0.3 eV below a gap of about 1.0 eV, with 2 holes between them for every 22 atoms."]}, "run_times": {"this_property": ["Our DFT code, r²SCAN+rVV10 single point with Bader charges (22 atoms, 192 k-points, spin-polarised): 84 s on 16 vCPUs (Intel Xeon)."]}}